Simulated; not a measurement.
{"formula": "Rb3Cd2Cl7", "space_group": "I4/mmm", "property": "Bader charges", "method": {"name": "r²SCAN+rVV10, with Bader's analysis of the density", "program": "our DFT code", "known_error": "In our tests on over 100 crystals, our DFT code's and VASP's mean charges of an element differed by 0.01 e in the median, and by about 0.3 e at most, in perchlorates, where our DFT code's match a calculation with all the electrons."}, "notes": ["A Bader charge is not an oxidation state: in a salt it's usually smaller, and in an alloy it also counts how the atoms share the space.", "Our own script averages the atoms' charges, and gives any maximum of the density on a bond between two like atoms of a non-metal or metalloid to those atoms.", "The remaining notes are on the crystal's structure and ground state.", "The gap of a halide in r²SCAN+rVV10 is typically 25 to 35% too narrow, by our tests."], "structure": {"cell": {"a": 5.178, "c": 26.273}, "sites": [["Rb", "2a", 0, 0, 0], ["Rb", "4e", 0, 0, 0.18], ["Cd", "4e", 0, 0, 0.3999], ["Cl", "2b", 0, 0, 0.5], ["Cl", "4e", 0, 0, 0.3024], ["Cl", "8g", 0, 0.5, 0.095]], "relaxed_in": "r²SCAN+rVV10", "starting_structure": "a calculated one from the Materials Cloud three-dimensional crystals database, as copied in the data set Massive Atomic Diversity"}, "values": {"mean_charges_e": {"Rb": 0.88, "Cd": 1.23, "Cl": -0.73}, "mean_basin_volumes_Å3": {"Rb": 29.0, "Cd": 15.1, "Cl": 32.4}}, "ground_state": {"method": "r²SCAN+rVV10", "program": "our DFT code", "energy_above_hull_meV_per_atom": 15, "magnetic_order": "none"}, "notes_on_the_results": {"notes": ["The basins leave out 2% of the cell, where the density is under 0.001 electrons per bohr³."]}, "run_times": {"this_property": ["Our DFT code, r²SCAN+rVV10 single point with Bader charges (12 atoms, 100 k-points): 21 s on 4 vCPUs (AMD EPYC)."]}}